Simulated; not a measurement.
{"formula": "Cu13Au2", "space_group": "P-1", "property": "electric field gradients and quadrupole couplings", "method": {"name": "r²SCAN", "program": "dft", "known_error": "In our tests on 74 crystals, 83 quadrupole couplings of various elements lay typically 10% from the measured ones, and within 25% four times in five, though small ones can be far off."}, "notes": ["Spin–orbit coupling is left out, which can move the gradients at and beside Au. In our tests it moved some heavy elements' by next to nothing, and Bi's in Bi₂Se₃ by over half."], "caution": "Some of these results are doubtful; see the notes after them.", "values": {"sites": null}, "structure": {"cell": {"a": 5.759, "b": 5.821, "c": 6.358, "alpha": 68.53, "beta": 69.02, "gamma": 83.86}, "sites": [["Cu", "1a", 0, 0, 0], ["Cu", "2i", 0.0708, 0.7482, 0.3941], ["Cu", "2i", 0.2037, 0.1917, 0.2038], ["Cu", "2i", 0.2704, 0.9405, 0.5987], ["Cu", "2i", 0.3434, 0.6743, 0.9998], ["Cu", "2i", 0.3933, 0.3931, 0.3923], ["Cu", "2i", 0.4742, 0.1263, 0.7977], ["Au", "2i", 0.1419, 0.4659, 0.7881]], "relaxed_in": "r²SCAN", "starting_structure": "a calculated one from the Alexandria database"}, "ground_state": {"method": "r²SCAN", "program": "dft", "energy_above_hull_meV_per_atom": 21, "magnetic_order": "none"}, "notes_on_the_results": {"notes": ["The gradients are for atoms at rest. Vzz is the tensor's principal value of largest size, in 10²¹ V/m², and η its asymmetry. C_Q is the size of eQVzz/h, for ¹⁹⁷Au, which has spin 3/2 and Q = +547 mb (Stone, IAEA, INDC(NDS)-0833, 2021). A site's number counts its element's sites in the structure's order. None is given as a value, since a gradient at Au didn't settle.", "The gradient at Au didn't settle, since its Vzz of about +2.62 changes by 0.67 on a coarser mesh of k-points.", "Vzz at other sites: Cu1 −1.40, Cu2 −0.90 (with η = 0.83, so of unsure sign), Cu3 −0.65, Cu4 −0.54, Cu5 +0.51, Cu6 −1.20 (with η = 0.86, so of unsure sign), Cu7 −1.07. Vzz at Cu5 is unsure, since it changes much with the k-points.", "At another element's site that isn't called unsure, a coarser mesh of k-points may change the gradient by up to a quarter, or by 0.04 × 10²¹ V/m² where it is small."]}, "run_times": {"this_property": ["r²SCAN single point with electric field gradients, 2 runs (15 atoms, 800 eV cutoff): 2.4 min (539 k-points) and 4.3 min (1,089 k-points) on 16 vCPUs (Intel Xeon)."]}}